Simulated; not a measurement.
{"formula": "BiTiS2", "space_group": "P2/c", "property": "orbital make-up of the electronic states", "method": {"name": "r²SCAN, with Löwdin's projections of the states", "program": "our DFT code", "known_error": "In our tests on 61 crystals, our DFT code and VASP agreed within 0.05 eV on a centre and 1 point on a share nine times in ten, but another choice of orbitals often changes a share by 10 to 60% of itself, and typically moves a centre by 0.1 eV, or by 0.3 for an early metal's d and 0.7 for a metal's p."}, "notes": ["Our DFT code projects the states on free atoms' orbitals, made orthogonal by Löwdin's method, and our own script averages over energy, so counts and shares are approximate.", "A shell's centre is the mean energy of the middle 80% of its filled states, over all its element's atoms, and its marks are the means around their 10% and 90% points. Its count includes its share of the bonds, so a formally empty shell has one too.", "Energies are from the Fermi level, and states are counted down to −17 eV. A shell may have gaps between its marks, so its centre is a mean and needn't be a level. Weight in a distant band can pull a mark far out, and the centre too.", "Densities of states are of both spins, and are converged to about 5%, except beside narrow peaks and in dips. Those at the Fermi level are averaged over about 0.1 eV, so beside a steep edge they take in its tail.", "The rest of the states lies in shells that aren't named, such as most elements' outer s, or in no orbital, as between the atoms. Most metals' empty p shells aren't projected on, so their neighbours' counts and shares take in part of that weight.", "These states are calculated without spin–orbit coupling, which would split Bi 6p."], "values": {"filled_shells": {"Bi 6s": {"electrons_per_atom": 1.9, "centre_eV": -11.07, "lower_mark_eV": -13.3, "upper_mark_eV": -6.2}, "Bi 6p": {"electrons_per_atom": 2.8, "centre_eV": -3.24, "lower_mark_eV": null, "upper_mark_eV": -0.5}, "Ti 3d": {"electrons_per_atom": 2.7, "centre_eV": -3.23, "lower_mark_eV": null, "upper_mark_eV": -0.2}, "S 3p": {"electrons_per_atom": 4.6, "centre_eV": -4.03, "lower_mark_eV": -5.7, "upper_mark_eV": -2.3}}, "states_at_the_fermi_level_per_eV_per_atom": 0.56, "mean_states_per_eV_per_atom_in_ranges_from_the_fermi_level": {"−1.5 to 0 eV": 0.28, "−0.3 to 0 eV": 0.56, "0 to 0.3 eV": 0.56, "0 to 1.5 eV": 0.87}, "shares_at_the_fermi_level_percent": {"Ti 3d": 59, "Bi 6p": 25, "S 3p": 10, "Bi 6s": 1, "the rest": 5}, "states_at_the_fermi_level_per_eV_per_atom_of_its_element": {"Bi 6s": 0.029, "Bi 6p": 0.55, "Ti 3d": 1.31, "S 3p": 0.11}}, "structure": {"cell": {"a": 8.785, "b": 3.442, "c": 5.996, "beta": 103.54}, "sites": [["Bi", "2e", 0, 0.1925, 0.25], ["Ti", "2f", 0.5, 0.7485, 0.25], ["S", "4g", 0.3338, 0.2463, 0.3601]], "relaxed_in": "r²SCAN", "starting_structure": "a calculated one from the Alexandria database"}, "ground_state": {"method": "r²SCAN", "program": "our DFT code", "energy_above_hull_meV_per_atom": 33, "magnetic_order": "none"}, "notes_on_the_results": {"notes": ["Part of Bi 6p lies far down, among the s bands, which pull its lower mark down to −8.6 eV, so that isn't given as a value.", "Part of Ti 3d lies far down, among the s bands, which pull its lower mark down to −8.2 eV, so that isn't given as a value.", "Within 1.5 eV of the Fermi level the density of states, per eV and atom and averaged over about 0.1 eV, is highest (1.28) at +1.20 eV. Within 1.5 eV of the Fermi level it is lowest (0.12) at −0.95 eV."]}, "run_times": {"this_property": ["Our DFT code, r²SCAN single point with density of states (8 atoms, 240 k-points, 1,672-point k-mesh for the density of states): 23 s on 16 vCPUs (AMD EPYC)."]}}